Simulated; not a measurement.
{"material": "Hf0.5Zr0.5O2 with Y on 6.25% of the cation sites, Ti on 3.12% of the cation sites and compensating vacancies on 1.56% of the O sites, stress-free", "wanted": "its permittivity, stiffness and piezoelectric constants", "series": ["Hf0.5Zr0.5O2 with 2 X on cation sites, 1 Ti on cation sites and 1 anion vacancy, in a cell of 32 formula units, stress-free: the element X changes", "Hf0.5Zr0.5O2 with 2 Y on cation sites, 1 X on cation sites and 1 anion vacancy, in a cell of 32 formula units, stress-free: the element X changes", "Fluorite oxides with 2 Y on cation sites, 1 Ti on cation sites and 1 anion vacancy, in a cell of 32 formula units, stress-free: the host changes", "Hf0.5Zr0.5O2 with 2n Y on cation sites, n Ti on cation sites and n anion vacancies, in a cell of 32 formula units, stress-free: the number n changes"], "method": "Plane-wave PAW DFT in our DFT code, at 0 K, in a neutral periodic cell of 32 formula units, Zr15Hf14Y2TiO63, with a smooth cutoff centred at 570 eV (510 in HSE06). Structures were searched with the learned potential PET-MAD, and relaxed on the forces of r²SCAN+rVV10. The cations are in one fixed quasi-random arrangement. Vacancies and guest anions are on the lowest sites that a search of each stress-free phase found. The search for the tetragonal phase leans against forms in which Hf and Zr lose their eighth bond, so such a form can lie lower. The cell's edges are relaxed and its angles held, but for the monoclinic one. Values in r²SCAN, PBEsol, LDA and HSE06 are each relaxed again in that functional, on its own lattice. Gaps are between the last filled and the first empty level on four k-points that include Γ, after a search for lower electronic states. Optical permittivities and Born charges are by perturbation theory, on k-points that our DFT code refines. The ions' harmonic response, the stiffness and the Berry phases are by finite differences on the k-point (¼, ¼, ¼), and in HSE06 on those four points.", "definitions": "Permittivities are relative and at fixed strain, stiffnesses are at fixed field, and piezoelectric constants are the proper ones. All are those of one domain, with no part from moving walls, hopping defects or a change of phase. Axes 1, 2 and 3 are x, y and z, which lie along or near each cell's a, b and c. In the polar phase a is the long axis, and c points along the polarisation as counted from the fluorite structure. The tetragonal phase has a cell like the fluorite's, and its fourfold axis is that of its largest shift, which is usually a. d33f is along c, with the plane across it clamped. A mean is a third of the trace. The effective polar frequency is that at which one vibration with all the Born charges' strength would give the ions' part of the permittivity. The shifts are means along axis 3, for a field or a strain along it, and linearity is tested only there. Coordinations are Hoppe's effective ones.", "known_errors": ["Mean errors of r²SCAN+rVV10 against measurements at room temperature, with marks that were set beforehand: monoclinic and polar fluorites' static permittivity, 17% on 4 values (mark 25%); bulk yttria-stabilised zirconia's static permittivity, 21% on 4 values (mark 20%) and 44% on 1 change with doping, which misses; doped tetragonal and cubic films' static permittivity, 41% on 6 values (mark 25%), which misses; yttria-stabilised zirconia's optical permittivity, 9% on 1 value (mark 10%).", "For HfO2 and its alloys alone, the sizes were off by these amounts: static permittivity −31 to +145% (8 values).", "For ZrO2 and its alloys alone, the sizes were off by these amounts: static permittivity −11 to +27% (6 values); optical permittivity +9% (1 value).", "Laboratories differ by up to about half on these permittivities. Stiffnesses, piezoelectric constants, strained films and uncompensated vacancies weren't checked against measurements.", "Against denser k-meshes, in one or two doped cells, the semilocal permittivities, stiffnesses and e33 moved by 0.2% at most, and the shears' e by under 2%, but the one k-point splits tetragonal HfO2's two equal principal values by up to 6%.", "In 16 polar cells VASP, along our DFT code's patterns of shifts, differed on average by 2.9% in the ions' part of ε33, 3.7% in e33 and 0.6% in C33.", "In 3 doped hafnias, the standard deviation between two or three quasi-random arrangements was 0 to 2% in the monoclinic phase's mean static permittivity, 1 to 5% in the polar one's, 18 to 39% in the tetragonal one's and 7 to 43% in e33.", "In 5 doped zirconias, the standard deviation between two or three quasi-random arrangements was 0 to 1% in the monoclinic phase's mean static permittivity, 1 to 10% in the polar one's, 2 to 7% in the tetragonal one's and 3 to 32% in e33."], "phases": {"polar orthorhombic (Pca2₁)": {"mean_static_permittivity": {"r²SCAN+rVV10": 24.3, "r²SCAN": 25.3, "PBEsol": 25.6, "LDA": 24.0, "HSE06": 24.7}, "static_permittivity_11_22_33": {"r²SCAN+rVV10": [20.5, 24.9, 27.4], "r²SCAN": [21.0, 25.9, 29.0], "PBEsol": [21.8, 26.7, 28.4], "LDA": [20.5, 25.1, 26.4], "HSE06": [20.2, 24.9, 29.0]}, "mean_optical_permittivity": {"r²SCAN+rVV10": 4.87, "r²SCAN": 4.85, "PBEsol": 5.3, "LDA": 5.3, "HSE06": 4.51}, "e33_C_per_m2": {"r²SCAN+rVV10": -1.25, "r²SCAN": -1.25, "PBEsol": -1.2, "LDA": -1.32, "HSE06": -1.56}, "e31_C_per_m2": {"r²SCAN+rVV10": -1.41, "r²SCAN": -2.02, "PBEsol": -1.39, "LDA": -0.85, "HSE06": -2.65}, "e32_C_per_m2": {"r²SCAN+rVV10": -1.48, "r²SCAN": -1.63, "PBEsol": -1.42, "LDA": -1.3, "HSE06": -1.88}, "e15_C_per_m2": {"r²SCAN+rVV10": -0.15, "r²SCAN": -0.24, "PBEsol": -0.15, "LDA": -0.06, "HSE06": -0.33}, "e24_C_per_m2": {"r²SCAN+rVV10": 0.73, "r²SCAN": 0.71, "PBEsol": 0.76, "LDA": 0.8, "HSE06": 0.57}, "d33_pm_per_V": {"r²SCAN+rVV10": -1.8, "r²SCAN": -1.3, "PBEsol": -1.7, "LDA": -2.5, "HSE06": -1.9}, "d31_pm_per_V": {"r²SCAN+rVV10": -2.3, "r²SCAN": -4.8, "PBEsol": -2.4, "LDA": -0.3, "HSE06": -8.5}, "d32_pm_per_V": {"r²SCAN+rVV10": -2.3, "r²SCAN": -2.2, "PBEsol": -2.3, "LDA": -2.3, "HSE06": -2.1}, "d15_pm_per_V": {"r²SCAN+rVV10": -2.0, "r²SCAN": -3.4, "PBEsol": -2.1, "LDA": -0.7, "HSE06": -5.7}, "d24_pm_per_V": {"r²SCAN+rVV10": 8.9, "r²SCAN": 8.7, "PBEsol": 9.9, "LDA": 10.0, "HSE06": 6.6}, "d33f_pm_per_V": {"r²SCAN+rVV10": -3.24, "r²SCAN": -3.26, "PBEsol": -3.22, "LDA": -3.41, "HSE06": -4.23}, "C11_C22_C33_GPa": {"r²SCAN+rVV10": [369, 388, 387], "r²SCAN": [336, 383, 386], "PBEsol": [355, 372, 373], "LDA": [391, 393, 389], "HSE06": [303, 385, 389]}, "C23_C13_C12_GPa": {"r²SCAN+rVV10": [131, 116, 148], "r²SCAN": [127, 103, 131], "PBEsol": [128, 116, 144], "LDA": [139, 134, 164], "HSE06": [121, 84, 114]}, "C44_C55_C66_GPa": {"r²SCAN+rVV10": [82, 80, 117], "r²SCAN": [81, 72, 113], "PBEsol": [77, 75, 112], "LDA": [81, 83, 120], "HSE06": [83, 65, 113]}, "Hill_bulk_and_shear_moduli_GPa": {"r²SCAN+rVV10": [215, 104], "r²SCAN": [202, 100], "PBEsol": [208, 98], "LDA": [227, 104], "HSE06": [185, 98]}, "gap_eV": {"r²SCAN+rVV10": 3.1, "r²SCAN": 3.08, "PBEsol": 2.72, "LDA": 2.75, "HSE06": 4.46}, "lattice_constants_A": {"r²SCAN+rVV10": [5.247, 5.062, 5.088], "r²SCAN": [5.262, 5.073, 5.103], "PBEsol": [5.238, 5.055, 5.081], "LDA": [5.192, 5.018, 5.039], "HSE06": [5.255, 5.067, 5.095]}, "what_explains_them_in_r²SCAN+rVV10": {"volume_per_cation_site_A3": 33.79, "density_g_per_cm3": 7.835, "by_element": {"Y": {"coordination": 6.8, "bond_A": 2.27, "bader_charge_e": 2.25, "mean_born_charge_e": 4.02, "shift_against_O_pm_per_MV_per_cm": 1.04, "shift_against_O_pm_per_percent_of_strain": -1.4}, "Hf": {"coordination": 6.7, "bond_A": 2.129, "bader_charge_e": 2.73, "mean_born_charge_e": 5.22, "shift_against_O_pm_per_MV_per_cm": 0.83, "shift_against_O_pm_per_percent_of_strain": -0.89}, "Zr": {"coordination": 6.7, "bond_A": 2.144, "bader_charge_e": 2.69, "mean_born_charge_e": 5.32, "shift_against_O_pm_per_MV_per_cm": 0.93, "shift_against_O_pm_per_percent_of_strain": -0.92}, "Ti": {"coordination": 5.6, "bond_A": 1.988, "bader_charge_e": 2.32, "mean_born_charge_e": 4.86, "shift_against_O_pm_per_MV_per_cm": 2.04, "shift_against_O_pm_per_percent_of_strain": -1.51}, "O": {"coordination": 3.4, "bond_A": 2.135, "bader_charge_e": -1.35, "mean_born_charge_e": -2.63}}, "largest_shear_stress_that_the_held_shape_leaves_GPa": 1.5, "anions'_mean_polar_shift_A": 0.265, "vacancies'_and_guest_anions'_sites": [{"what": "anion vacancy", "bonded_sites": ["Hf", "Ti", "Zr"], "nearest_dopant_A": 2.0}], "effective_polar_frequency_per_cm": 295, "ions'_part_of_the_permittivity_33": {"linear": 22.5, "between fields of ±1 MV/cm": 22.6}, "with_the_ions_clamped": {"e33_C_per_m2": 0.59, "C33_GPa": 433}, "ions'_part_of_e33_C_per_m2": {"linear": -1.84, "between strains of ±0.5%": -1.84}}}, "tetragonal (P4₂/nmc)": {"mean_static_permittivity": {"r²SCAN+rVV10": 38.9, "r²SCAN": 44.6, "PBEsol": 41.1, "LDA": 35.1, "HSE06": 39.9}, "static_permittivity's_principal_values": {"r²SCAN+rVV10": [21.2, 46.1, 49.3], "r²SCAN": [20.9, 53.0, 59.8], "PBEsol": [22.9, 48.5, 51.7], "LDA": [23.2, 40.9, 41.2], "HSE06": [21.6, 46.5, 51.7]}, "mean_optical_permittivity": {"r²SCAN+rVV10": 4.91, "r²SCAN": 4.88, "PBEsol": 5.35, "LDA": 5.38, "HSE06": 4.57}, "Hill_bulk_and_shear_moduli_GPa": {"r²SCAN+rVV10": [200, 67]}, "gap_eV": {"r²SCAN+rVV10": 4.03, "r²SCAN": 4.05, "PBEsol": 3.61, "LDA": 3.56, "HSE06": 5.43}, "lattice_constants_A": {"r²SCAN+rVV10": [5.082, 5.159, 5.081], "r²SCAN": [5.092, 5.184, 5.092], "PBEsol": [5.074, 5.143, 5.074], "LDA": [5.034, 5.084, 5.033], "HSE06": [5.085, 5.163, 5.084]}, "share_of_Hf_and_Zr_with_eight_bonds_of_those_that_vacancies_allow": {"r²SCAN+rVV10": 0.99, "r²SCAN": 0.99, "PBEsol": 0.99, "LDA": 0.99, "HSE06": 0.99}, "what_explains_them_in_r²SCAN+rVV10": {"volume_per_cation_site_A3": 33.3, "density_g_per_cm3": 7.949, "by_element": {"Y": {"coordination": 7.8, "bond_A": 2.315, "bader_charge_e": 2.26, "mean_born_charge_e": 4.0, "shift_against_O_pm_per_MV_per_cm": 1.16}, "Hf": {"coordination": 6.9, "bond_A": 2.148, "bader_charge_e": 2.74, "mean_born_charge_e": 5.31, "shift_against_O_pm_per_MV_per_cm": 1.8}, "Zr": {"coordination": 6.6, "bond_A": 2.149, "bader_charge_e": 2.69, "mean_born_charge_e": 5.37, "shift_against_O_pm_per_MV_per_cm": 1.8}, "Ti": {"coordination": 4.2, "bond_A": 1.883, "bader_charge_e": 2.32, "mean_born_charge_e": 4.92, "shift_against_O_pm_per_MV_per_cm": 1.19}, "O": {"coordination": 3.3, "bond_A": 2.145, "bader_charge_e": -1.36, "mean_born_charge_e": -2.66}}, "largest_shear_stress_that_the_held_shape_leaves_GPa": 0.6, "anions'_mean_tetragonal_shift_along_a_b_c_A": [0.07, 0.22, 0.07], "vacancies'_and_guest_anions'_sites": [{"what": "anion vacancy", "bonded_sites": ["Hf", "Hf", "Hf", "Ti"], "nearest_dopant_A": 2.4}], "effective_polar_frequency_per_cm": 225, "ions'_part_of_the_permittivity_33": {"linear": 43.6, "between fields of ±1 MV/cm": 43.8}}}, "monoclinic (P2₁/c)": {"mean_static_permittivity": {"r²SCAN+rVV10": 18.6, "r²SCAN": 19.0, "PBEsol": 19.5, "LDA": 18.5, "HSE06": 18.3}, "static_permittivity's_principal_values": {"r²SCAN+rVV10": [15.8, 19.1, 20.7], "r²SCAN": [16.3, 19.5, 21.1], "PBEsol": [16.7, 20.0, 21.8], "LDA": [15.7, 18.9, 20.8], "HSE06": [16.0, 18.7, 20.1]}, "mean_optical_permittivity": {"r²SCAN+rVV10": 4.7, "r²SCAN": 4.67, "PBEsol": 5.09, "LDA": 5.11, "HSE06": 4.35}, "Hill_bulk_and_shear_moduli_GPa": {"r²SCAN+rVV10": [180, 93]}, "gap_eV": {"r²SCAN+rVV10": 3.1, "r²SCAN": 3.08, "PBEsol": 2.71, "LDA": 2.72, "HSE06": 4.42}, "lattice_constants_A": {"r²SCAN+rVV10": [5.283, 5.139, 5.209], "r²SCAN": [5.315, 5.161, 5.209], "PBEsol": [5.288, 5.139, 5.197], "LDA": [5.233, 5.094, 5.163], "HSE06": [5.315, 5.164, 5.192]}, "what_explains_them_in_r²SCAN+rVV10": {"angles_deg": [90.0, 90.0, 99.2], "volume_per_cation_site_A3": 34.9, "density_g_per_cm3": 7.584, "by_element": {"Y": {"coordination": 6.7, "bond_A": 2.258, "bader_charge_e": 2.24, "mean_born_charge_e": 3.97, "shift_against_O_pm_per_MV_per_cm": 0.49}, "Hf": {"coordination": 6.6, "bond_A": 2.125, "bader_charge_e": 2.72, "mean_born_charge_e": 5.15, "shift_against_O_pm_per_MV_per_cm": 0.53}, "Zr": {"coordination": 6.6, "bond_A": 2.139, "bader_charge_e": 2.68, "mean_born_charge_e": 5.25, "shift_against_O_pm_per_MV_per_cm": 0.55}, "Ti": {"coordination": 5.4, "bond_A": 1.968, "bader_charge_e": 2.31, "mean_born_charge_e": 4.66, "shift_against_O_pm_per_MV_per_cm": 0.5}, "O": {"coordination": 3.4, "bond_A": 2.132, "bader_charge_e": -1.35, "mean_born_charge_e": -2.59}}, "largest_shear_stress_that_the_held_shape_leaves_GPa": 1.4, "vacancies'_and_guest_anions'_sites": [{"what": "anion vacancy", "bonded_sites": ["Hf", "Ti", "Zr"], "nearest_dopant_A": 2.1}], "effective_polar_frequency_per_cm": 343, "ions'_part_of_the_permittivity_33": {"linear": 14.4, "between fields of ±1 MV/cm": 14.4}}}}, "changes": {"from": "Hf0.5Zr0.5O2, stress-free", "the polar phase's mean static permittivity": {"r²SCAN+rVV10": 1.4, "r²SCAN": 1.7, "PBEsol": 1.4, "LDA": 1.3, "HSE06": 2.0, "methods_agree_on_the_sign": "yes"}, "the polar phase's e33, in C/m²": {"r²SCAN+rVV10": 0.27, "r²SCAN": 0.12, "PBEsol": 0.24, "LDA": 0.29, "HSE06": -0.21, "methods_agree_on_the_sign": "no"}, "the polar phase's d33 with its plane clamped, in pm/V": {"r²SCAN+rVV10": 0.64, "r²SCAN": 0.22, "PBEsol": 0.6, "LDA": 0.75, "HSE06": -0.91, "methods_agree_on_the_sign": "no"}, "the tetragonal phase's mean static permittivity": {"r²SCAN+rVV10": -21.3, "r²SCAN": -32.7, "PBEsol": -22.3, "LDA": -11.1, "HSE06": -23.0, "methods_agree_on_the_sign": "yes"}, "the monoclinic phase's mean static permittivity": {"r²SCAN+rVV10": 0.1, "r²SCAN": 0.2, "PBEsol": 0.1, "LDA": 0.0, "HSE06": 0.2, "methods_agree_on_the_sign": "too close to tell"}}, "r²SCAN+rVV10_structure_of_the_polar_phase": {"cell_A": [[10.493, 0.0, 0.0], [0.0, 10.124, 0.0], [0.0, 0.0, 10.177]], "fractional_positions": {"Y": "0.9875 0.9949 0.9993; 0.4930 0.4978 0.4998", "Hf": "0.9827 0.9902 0.5023; 0.0157 0.7590 0.2532; 0.9853 0.4919 0.4979; 0.0212 0.2543 0.7499; 0.7333 0.7558 0.5066; 0.7342 0.2533 0.4947; 0.4976 0.7671 0.7432; 0.5132 0.7610 0.2484; 0.4862 0.4935 0.0010; 0.5181 0.2618 0.7504; 0.2651 0.9907 0.2487; 0.2309 0.7567 0.9989; 0.2302 0.7596 0.4989; 0.2339 0.2637 0.0041", "Zr": "0.0108 0.7540 0.7509; 0.9815 0.4924 0.9992; 0.0179 0.2582 0.2502; 0.7638 0.9900 0.7492; 0.7669 0.9910 0.2565; 0.7404 0.7656 0.0162; 0.7640 0.4904 0.2531; 0.7335 0.2587 0.0013; 0.4819 0.9937 0.9966; 0.4841 0.9966 0.4973; 0.5127 0.2591 0.2491; 0.2594 0.9935 0.7483; 0.2689 0.4902 0.7508; 0.2663 0.4934 0.2502; 0.2367 0.2606 0.4993", "Ti": "0.7829 0.4610 0.7354", "O": "0.8584 0.8492 0.8736; 0.8788 0.8516 0.6255; 0.8678 0.8530 0.3800; 0.8783 0.8514 0.1339; 0.8993 0.5897 0.8193; 0.8184 0.5803 0.5755; 0.9311 0.5910 0.3233; 0.8148 0.5914 0.0740; 0.8693 0.3484 0.8669; 0.8872 0.3511 0.6249; 0.8674 0.3547 0.3761; 0.8834 0.3595 0.1229; 0.9298 0.0890 0.8043; 0.8131 0.0851 0.5650; 0.9340 0.0901 0.3243; 0.8111 0.0966 0.0798; 0.6141 0.8641 0.8743; 0.6274 0.9001 0.6249; 0.6158 0.8868 0.3781; 0.6319 0.8995 0.1272; 0.5883 0.6583 0.6073; 0.6759 0.6525 0.3352; 0.5725 0.6592 0.0724; 0.6271 0.4085 0.8684; 0.6487 0.3832 0.6297; 0.6223 0.3854 0.3702; 0.6316 0.3943 0.1228; 0.6777 0.1540 0.8260; 0.5635 0.1641 0.5697; 0.6778 0.1532 0.3240; 0.5619 0.1630 0.0659; 0.3576 0.8583 0.8725; 0.3783 0.8603 0.6200; 0.3636 0.8548 0.3723; 0.3851 0.8556 0.1211; 0.4386 0.5971 0.8275; 0.3183 0.6040 0.5839; 0.4286 0.5965 0.3110; 0.3175 0.5910 0.0661; 0.3732 0.3563 0.8767; 0.3823 0.3525 0.6294; 0.3654 0.3546 0.3713; 0.3821 0.3576 0.1234; 0.4346 0.0877 0.8141; 0.3136 0.0895 0.5668; 0.4334 0.0874 0.3162; 0.3159 0.0901 0.0685; 0.1168 0.8845 0.8685; 0.1282 0.8919 0.6233; 0.1145 0.8965 0.3752; 0.1389 0.8859 0.1292; 0.1704 0.6480 0.8264; 0.0646 0.6584 0.5709; 0.1789 0.6588 0.3252; 0.0616 0.6608 0.0708; 0.1168 0.3919 0.8756; 0.1336 0.3957 0.6253; 0.1166 0.3944 0.3753; 0.1332 0.4024 0.1246; 0.1825 0.1584 0.8268; 0.0674 0.1586 0.5715; 0.1846 0.1588 0.3194; 0.0723 0.1722 0.0753"}}, "run_times": ["one phase's search with PET-MAD, and its r²SCAN+rVV10 relaxations in our DFT code, 6 runs (95 atoms): 467 to 5,294 s each on 8 vCPUs (AMD EPYC, Intel Xeon).", "r²SCAN+rVV10 relaxations and responses to fields and strains, for 3 phases, in our DFT code (95 atoms): 11,829 s on 16 vCPUs (Intel Xeon).", "the phases relaxed again in r²SCAN, in our DFT code, with steps from PET-MAD (95 atoms): 207 s on 8 vCPUs (Intel Xeon).", "r²SCAN relaxations and responses to fields and strains, for 3 phases, in our DFT code (95 atoms): 3,667 s on 16 vCPUs (AMD EPYC 9755).", "the phases relaxed again in PBEsol, in our DFT code, with steps from PET-MAD (95 atoms): 348 s on 8 vCPUs (AMD EPYC).", "PBEsol relaxations and responses to fields and strains, for 3 phases, in our DFT code (95 atoms): 1,082 s on 16 vCPUs (AMD EPYC).", "the phases relaxed again in LDA, in our DFT code, with steps from PET-MAD (95 atoms): 111 s on 8 vCPUs (AMD EPYC).", "LDA relaxations and responses to fields and strains, for 3 phases, in our DFT code (95 atoms): 2,199 s on 16 vCPUs (AMD EPYC 9755).", "HSE06 relaxations and responses to fields and strains, for 3 phases, in our DFT code (95 atoms): 14,671 s on 16 vCPUs (AMD EPYC)."]}